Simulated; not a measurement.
{"formula": "RbP11", "space_group": "P2_1/m", "property": "orbital make-up of the electronic states", "method": {"name": "r²SCAN+rVV10, with Löwdin's projections of the states", "program": "our DFT code", "known_error": "In our tests on 61 crystals, our DFT code and VASP agreed within 0.05 eV on a centre and 1 point on a share nine times in ten, but another choice of orbitals often changes a share by 10 to 60% of itself, and typically moves a centre by 0.1 eV, or by 0.3 for an early metal's d and 0.7 for a metal's p."}, "notes": ["Our DFT code projects the states on free atoms' orbitals, made orthogonal by Löwdin's method, and our own script averages over energy, so counts and shares are approximate.", "A shell's centre is the mean energy of the middle 80% of its filled states, over all its element's atoms, and its marks are the means around their 10% and 90% points. Its count includes its share of the bonds, so a formally empty shell has one too.", "Energies are from the valence-band top, and states are counted down to −17 eV. A shell may have gaps between its marks, so its centre is a mean and needn't be a level. Weight in a distant band can pull a mark far out, and the centre too.", "The shares of the highest filled and the lowest empty state are means over any states that are degenerate with them. Those within 0.3 eV can differ, since a flatter band nearby can outweigh that state.", "The rest of the states lies in shells that aren't named, such as most elements' outer s, or in no orbital, as between the atoms. Most metals' empty p shells aren't projected on, so their neighbours' counts and shares take in part of that weight.", "These states are calculated without spin–orbit coupling, which would split Rb 4p."], "caution": "The crystal's structure or ground state is in some doubt; see the notes after the results.", "values": {"filled_shells": {"Rb 4p": {"electrons_per_atom": 6.0, "centre_eV": -11.26, "lower_mark_eV": -11.4, "upper_mark_eV": -11.0}, "P 3p": {"electrons_per_atom": 3.4, "centre_eV": -3.91, "lower_mark_eV": -10.1, "upper_mark_eV": -1.0}}, "shares_within_0.3_eV_of_the_valence_band_top_percent": {"P 3p": 95, "the rest": 5}, "shares_within_0.3_eV_of_the_conduction_band_bottom_percent": {"P 3p": 75, "the rest": 25}, "shares_of_the_highest_filled_state_percent": {"P 3p": 96, "the rest": 4}, "shares_of_the_lowest_empty_state_percent": {"P 3p": 76, "the rest": 24}}, "structure": {"cell": {"a": 6.527, "b": 9.738, "c": 17.88, "beta": 94.64}, "sites": [["Rb", "4f", 0.0788, 0.0347, 0.1652], ["P", "2e", 0.3443, 0.25, 0.5405], ["P", "2e", 0.4035, 0.25, 0.9039], ["P", "2e", 0.4777, 0.25, 0.2788], ["P", "2e", 0.6271, 0.25, 0.6271], ["P", "2e", 0.7343, 0.25, 0.9186], ["P", "2e", 0.7563, 0.25, 0.0389], ["P", "2e", 0.8069, 0.25, 0.277], ["P", "2e", 0.882, 0.25, 0.3965], ["P", "4f", 0.1389, 0.095, 0.584], ["P", "4f", 0.2066, 0.1321, 0.7065], ["P", "4f", 0.2989, 0.0877, 0.9785], ["P", "4f", 0.3142, 0.588, 0.5579], ["P", "4f", 0.4066, 0.0856, 0.3598], ["P", "4f", 0.4547, 0.5957, 0.2911], ["P", "4f", 0.4521, 0.5871, 0.9253]], "relaxed_in": "r²SCAN+rVV10", "starting_structure": "a calculated one from the Materials Project"}, "ground_state": {"method": "r²SCAN+rVV10", "program": "our DFT code", "energy_above_hull_meV_per_atom": 0, "magnetic_order": "none"}, "notes_on_the_results": {"notes": ["The highest energy at which Rb 4p holds most of the states is −11.10 eV, with no empty range between that and the next filled states.", "The remaining notes are on the crystal's structure and ground state.", "At its size, the gap in r²SCAN+rVV10 is typically 20 to 40% too narrow, by our tests, and can be under half the real one."]}, "run_times": {"this_property": ["Our DFT code, r²SCAN+rVV10 single point with density of states (48 atoms, 45 k-points, 216-point k-mesh for the density of states): 4.0 min on 16 vCPUs (Intel Xeon)."]}}